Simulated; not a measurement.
{"formula": "MgV2O6", "space_group": "C2/m", "property": "core-level shift in X-ray photoemission", "of": {"line": "O 1s", "reference": "IrO₂, in space group 136"}, "method": {"name": "r²SCAN without spin–orbit coupling, with a core electron taken out of one atom in a supercell of 54 atoms, and the valence electrons relaxed (ΔSCF). Our own script subtracts the reference crystal's result", "program": "VASP 6.6.1, with our DFT code and pydefect 0.10.1 for a charged supercell's images", "known_error": "In our tests on 16 lines of oxides with a gap, 11 shifts were 0.4 to 1.5 eV above the measured ones, by 1.1 on average, and the others, which were Ti's and those of the narrow-gap Bi₂O₂Se, were up to 0.8 below them."}, "notes": ["The hole leaves the supercell charged. The screening part includes a correction of +0.53 eV for its periodic images, with the electrons' permittivity of 3.9 to 5.5 that our DFT code gives in r²SCAN.", "Counted from the valence band's top, as the known error's measurements of such crystals are too, a shift tells as much of that top as of the atom's charge. Counted from the Fermi level, as most spectra are, the line would lie higher by up to that top's real distance from the conduction band. The top is r²SCAN's, whose error differs between kinds of state, so a small shift between two crystals with unlike tops may be the functional's.", "The sites of O are numbered as the structure lists them, and a value without a site is the mean over its atoms.", "A positive shift is a higher binding energy than the reference's. The initial-state part is from the level's depth in the ground state, and the screening part is positive where the hole is screened less well than in the reference. Satellites, vibrations and surfaces are left out.", "The level's depth is from the crystal's own cell, and the screening part from two runs of the supercell with the same settings, with the hole and without. There the hole's atom is a species of its own, and the others may have softer PAW files.", "The reference was calculated at its measured structure.", "The remaining notes are on the crystal's structure and ground state.", "A real form can lie above another if it is made at high pressure or temperature. DFT can also misrank two forms, as r²SCAN puts rutile above anatase, and hcp Co above bcc.", "In our tests on thirteen oxides of pentavalent V, the gap in r²SCAN was from 13% narrower than the measured one to 30% wider, and more often wider."], "caution": "The crystal's structure or ground state is in some doubt; see the notes after the results.", "structure": {"cell": {"a": 9.327, "b": 3.439, "c": 6.784, "beta": 111.58}, "sites": [["Mg", "2a", 0, 0, 0], ["V", "4i", 0.1952, 0, 0.6596], ["O", "4i", 0.0416, 0, 0.7267], ["O", "4i", 0.3085, 0, 0.4364], ["O", "4i", 0.3488, 0, 0.8853]], "relaxed_in": "r²SCAN", "starting_structure": "a measured one from the Crystallography Open Database"}, "values": {"binding_energy_from_the_valence_band_top_eV": 527.84, "binding_energy_shift_eV": -2.16, "initial_state_part_eV": -3.29, "screening_part_eV": 1.13, "binding_energy_from_the_valence_band_top_by_site_eV": {"O1": 527.68, "O2": 527.84, "O3": 527.99}, "binding_energy_shift_by_site_eV": {"O1": -2.32, "O2": -2.16, "O3": -2.01}, "initial_state_part_by_site_eV": {"O1": -3.39, "O2": -3.27, "O3": -3.21}, "screening_part_by_site_eV": {"O1": 1.07, "O2": 1.11, "O3": 1.2}, "counted_from": "the valence band's top", "reference_counted_from": "the Fermi level"}, "ground_state": {"method": "r²SCAN", "program": "our DFT code", "energy_above_hull_meV_per_atom": 13, "magnetic_order": "none"}, "notes_on_the_results": {"notes": ["The remaining notes are on the crystal's structure and ground state.", "The crystal lies 13 meV per atom above another structure of this formula, one built by analogy with a form of NiV₂O₆, in space group C2/c."]}, "run_times": {"this_property": ["Our DFT code, r²SCAN DFPT permittivity and Born charges with their ground state (9 atoms, 108 k-points, 108-point k-mesh for the density and further k-points of its own for the field's response): 7 s on 16 vCPUs (AMD EPYC).", "pydefect, image-charge correction: 1 s on 4 vCPUs (AMD EPYC).", "Its runs, timed or not, include those on its reference."]}}